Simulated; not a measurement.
{"formula": "Cu2HgIn2S5", "space_group": "Cm", "property": "point defect", "of": {"defect": "La on Hg's site"}, "method": {"name": "HSE06 supercell at one k-point, with the atoms held where r²SCAN left them after a search in PBEsol, and corrected for its size", "program": "VASP 6.6.1, with our DFT code for the band gap and the permittivities, and pydefect 0.10.1 for the correction", "known_error": "Twenty donors' levels were 0.13 eV from measured ones on average, but the eight deeper than 0.1 eV were 0.3 off and the worst 1.2; those tests had no host whose gap r²SCAN closes."}, "notes": ["Charges from +1 to −1 were calculated, in a supercell of 50 atoms whose images lie 9.7 Å apart. There, at one mean-value k-point, away from Γ, VASP relaxed eleven defect structures with PBEsol, and then, with r²SCAN, the best at each charge that the defect held. A relaxation stops, often at its first step in the second functional, once it is predicted to gain under 4 meV more in the first or 8 meV in the second, and that gain is counted. One that runs out of steps may have up to 50 meV left. The size correction (after Kumagai and Oba) uses a static permittivity of 13.9 to 15.8 by axis, from our DFT code's perturbation theory with r²SCAN. That functional gives this crystal next to no gap, so the permittivity is a rough one, from a coarse k-mesh that avoids the points of high symmetry.", "VASP then ran HSE06 on two of the defect's structures and on the perfect cell, with the atoms held. Those are the states that were stable in r²SCAN or might become so, with any other spin that lay lowest in PBEsol but that neither of the two could hold, and the hybrid hasn't tested any other charge. The valence-band top is the perfect cell's highest level, moved by r²SCAN's step from its k-point to the true top, and the gap of 0.7 eV is HSE06's by our DFT code. Spin–orbit coupling is left out, and may narrow that gap by up to a few tenths of an eV.", "Where La has a partly filled d or f shell, its levels are less sure, since its structures and spins come from semilocal functionals, and a hybrid too can misplace such a shell.", "A shallow level's depth isn't the hybrid's own, since the model takes its mass and permittivity from the study in r²SCAN.", "The remaining notes are on the crystal's structure and ground state.", "r²SCAN puts Cu's and Ag's filled d levels too high, so such a compound's gap is typically 0.6 to 1.1 eV too narrow, and can close."], "caution": "Some of these results are doubtful; see the notes after them.", "structure": {"cell": {"a": 20.693, "b": 3.966, "c": 5.594, "beta": 105.4}, "sites": [["Cu", "2a", 0, 0, 0], ["Cu", "2a", 0.1904, 0, 0.1943], ["Hg", "2a", 0.4031, 0, 0.4162], ["In", "2a", 0.5949, 0, 0.6054], ["In", "2a", 0.7924, 0, 0.8068], ["S", "2a", 0.0946, 0, 0.3321], ["S", "2a", 0.2857, 0, 0.526], ["S", "2a", 0.4997, 0, 0.7936], ["S", "2a", 0.6939, 0, 0.9818], ["S", "2a", 0.9012, 0, 0.1216]], "relaxed_in": "r²SCAN", "starting_structure": "a calculated one, made by putting other elements into a structure from the Materials Project or the Crystallography Open Database and relaxing it with the learned potential PET-OMat"}, "values": {"host_band_gap_eV": 0.74, "stable_charges": [1, 0], "transition_levels": [{"charges": "+1/0", "above_valence_band_eV": 0.74, "below_conduction_band_eV": 0.0, "kind": "shallow donor"}]}, "ground_state": {"method": "r²SCAN", "program": "our DFT code", "energy_above_hull_meV_per_atom": 13, "magnetic_order": "none"}, "notes_on_the_results": {"notes": ["As the Fermi level rises through the gap, the defect's charge goes from +1 to 0. (+1/0) is shallow: no deeper state of its electron was found, and a hydrogen-like model with a calculated band mass of 0.094 free-electron masses binds it by under 0.01 eV. No negative state was found to be stable in the gap.", "Counting from the valence-band top, the study from r²SCAN's energies, in the same gap, has (+1/0) shallow, under 0.01 eV from the conduction-band bottom by a hydrogen-like model.", "At a charge of +1, it has 4 S at 2.70 to 2.79 Å, where Hg had 4 S at 2.49 to 2.66 Å.", "In HSE06 some of the charge is in a band at a charge of 0, so that state is left out.", "These further numbers aren't settled. A state at a charge of 0 isn't counted, since some of the charge is in a band. If it is counted, then by HSE06's own states, at +1 and 0, (+1/0) lies 1.05 eV inside the conduction band. The energy of so spread an electron depends on the cell. At its one k-point, the perfect crystal's lowest empty level lies 1.28 eV above the conduction-band bottom, and the electron gains up to 0.12 eV by exchange with itself.", "With so narrow a gap in r²SCAN the bands are far from parabolic, so the band mass is rough, and so is a shallow level's depth. Only the nearest neighbours are listed, so longer bonds may be left out.", "In r²SCAN the crystal's bands meet or nearly do, so its step to the valence-band top is rough."]}, "run_times": {"this_property": ["Our DFT code, r²SCAN single point (10 atoms, 40 k-points): 10 s on 4 vCPUs (AMD EPYC).", "Our DFT code, HSE06 single point with band energies, 2 runs (10 atoms, 100 k-points): 4.4 min (bands at 1 k-point) and 7.2 min (bands at 5 k-points) on 16 vCPUs (AMD EPYC).", "Our DFT code, HSE06 single point (10 atoms, 100 k-points): 3.1 min on 16 vCPUs (AMD EPYC).", "Our DFT code, r²SCAN single point with band energies (10 atoms, 100 k-points, bands at 4 k-points): 22 s on 4 vCPUs (AMD EPYC).", "Our DFT code, r²SCAN DFPT permittivity and Born charges with their ground state (10 atoms, 48 k-points): 2.5 min on 16 vCPUs (AMD EPYC).", "Our DFT code, r²SCAN DFPT Γ-point phonons with their ground state (10 atoms, 48 k-points): 17 min on 16 vCPUs (AMD EPYC).", "pydefect, finite-size charge corrections, 13 runs: 2 to 4 s each on 4 vCPUs, summing to 35 s.", "Its runs, timed or not, include those on the perfect crystal, and the semilocal search for the defect's structures."]}}